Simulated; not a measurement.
{"formula": "C13HF9N2", "space_group": "P-1", "property": "effective masses", "method": {"name": "r²SCAN+rVV10 without spin–orbit coupling or phonons, as the bare bands' conductivity masses, averaged over each edge's carriers at 300 K", "program": "The DFT code and BoltzTraP2 26.3.1"}, "notes": ["A carrier's mass is the harmonic mean over directions.", "The distance to the next band is the least at one k-point, among the states within 0.1 eV of the edge.", "A density-of-states mass gives the effective density of states at 300 K, and can lie under the conductivity mass where a band isn't parabolic.", "Values are capped at 50 mₑ. A heavier mass is only rough, and the interpolation's noise can make it far too light.", "Coordinates of k are in the reciprocal axes of the conventional cell.", "The remaining notes are on the crystal's structure and ground state.", "In a crystal of molecules, the gap in r²SCAN+rVV10 was typically 35 to 45% narrower than by G₀W₀ in our tests."], "values": {"electron_mass_mₑ": 34, "electron_masses_by_direction_mₑ": {"along a": 12, "at 9° from c": "over 50", "at 6° from the normal to the ac plane": "over 50"}, "electron_density_of_states_mass_mₑ": 11, "effective_density_of_conduction_states_at_300_K_per_cm3": 8.6e+20, "conduction_bottom_at": "zone-boundary point k = (0.5, −0.5, 0)", "distance_to_the_next_conduction_band_eV": 0.07, "hole_mass_mₑ": "over 50", "hole_masses_by_direction_mₑ": {"at 13° from a": "over 50", "at 16° from the normal to the ab plane": "over 50", "at 9° from b": "over 50"}, "hole_density_of_states_mass_mₑ": 25, "effective_density_of_valence_states_at_300_K_per_cm3": 3.2e+21, "valence_top_at": "near k = (0.34, 0.06, 0.15)", "distance_to_the_next_valence_band_eV": 0.0}, "structure": {"cell": {"a": 3.602, "b": 12.265, "c": 13.661, "alpha": 68.08, "beta": 82.4, "gamma": 89.61}, "sites": [["C", "2i", 0.0125, 0.1197, 0.206], ["C", "2i", 0.0243, 0.8893, 0.2639], ["C", "2i", 0.0227, 0.137, 0.3012], ["C", "2i", 0.0304, 0.3567, 0.6566], ["C", "2i", 0.0724, 0.7581, 0.6876], ["C", "2i", 0.0865, 0.7836, 0.8792], ["C", "2i", 0.1108, 0.0092, 0.1938], ["C", "2i", 0.1622, 0.7011, 0.2432], ["C", "2i", 0.1816, 0.6656, 0.7729], ["C", "2i", 0.1761, 0.1724, 0.635], ["C", "2i", 0.186, 0.6786, 0.8694], ["C", "2i", 0.1864, 0.8236, 0.2044], ["C", "2i", 0.2009, 0.2936, 0.5965], ["H", "2i", 0.4824, 0.8905, 0.0433], ["N", "2i", 0.3037, 0.0131, 0.1026], ["N", "2i", 0.351, 0.9021, 0.1096], ["F", "2i", 0.0486, 0.7449, 0.5966], ["F", "2i", 0.0641, 0.4732, 0.615], ["F", "2i", 0.0975, 0.7897, 0.9745], ["F", "2i", 0.1429, 0.0534, 0.3835], ["F", "2i", 0.2816, 0.5659, 0.7626], ["F", "2i", 0.2933, 0.5913, 0.9514], ["F", "2i", 0.3232, 0.6424, 0.1853], ["F", "2i", 0.3547, 0.1174, 0.5765], ["F", "2i", 0.3984, 0.3544, 0.5024]], "relaxed_in": "r²SCAN+rVV10", "starting_structure": "a measured one from the Crystallography Open Database"}, "ground_state": {"method": "r²SCAN+rVV10", "program": "dft", "energy_above_hull_meV_per_atom": 326, "magnetic_order": "none"}, "notes_on_the_results": {"notes": ["The conduction band comes within 0.02 eV of its bottom at the zone-boundary point k = (0.5, 0, 0) too.", "Electrons, whose edge lies at the zone-boundary point k = (0.5, −0.5, 0): 12.0 mₑ along a, 270 at 9° from c and 980 at 6° from the normal to the ac plane, with a harmonic mean of 34.1. Their band comes within 0.02 eV of that edge at the zone-boundary point k = (0.5, 0, 0), where the gap counts as direct. Their density-of-states mass, with all bands and valleys, is 10.5 mₑ. At the edge's own wavevector, the next band lies 0.12 eV higher. Among the states within 0.1 eV of the edge, that vertical distance falls to about 0.07 eV.", "The valence band comes within 0.02 eV of its top at the zone-boundary point k = (0.5, 0, 0) too.", "Holes, whose edge lies at a point near k = (0.34, 0.06, 0.15): 80 mₑ at 13° from a, 94 at 16° from the normal to the ab plane and 270 at 9° from b, with a harmonic mean of 110. Their band comes within 0.02 eV of that edge at the zone-boundary point k = (0.5, 0, 0), where the gap counts as direct. Their density-of-states mass, with all bands and valleys, is 25.3 mₑ. At the edge's own wavevector, the next band lies 0.03 eV lower. Among the states within 0.1 eV of the edge, that vertical distance falls to zero.", "The interpolation failed our checks on a uniform k-mesh of 108 points, so these masses are from one of 256, with any finer points near the band edges.", "The remaining notes are on the crystal's structure and ground state.", "Its volume ends 7% smaller than in the measured structure from which it began. The calculation leaves out thermal and zero-point expansion."], "on_the_method": {"known_error": "We have no test on crystals of molecules or on bands as narrow as its electrons' and holes', whose masses depend strongly on the functional, and whose real carriers often hop as small polarons."}}, "run_times": {"this_property": ["r²SCAN+rVV10 single point with band energies, 10 runs (50 atoms, 24 k-points): from 11 s (bands at 1 k-point) to 1.9 min (bands at 320 k-points) on 16 vCPUs (Intel Xeon), summing to 11 min.", "BoltzTraP2, band interpolation and Boltzmann transport, 2 runs (50 atoms, 5 bands): 2 s (62 irreducible k-points) and 4 s (230 irreducible k-points) on 4 vCPUs (Intel Xeon).", "Together these used 2.9 vCPU-hours."]}}